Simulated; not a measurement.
{"formula": "Mo9Se11", "space_group": "P6_3/m", "property": "dilute substitutional solute", "of": {"solute": "Mn"}, "method": {"name": "r²SCAN supercell, relaxed in a fixed cell and corrected for its strain", "program": "dft", "known_error": "In pure non-magnetic metals, plain r²SCAN missed 22 measured heats of solution by 0.13 eV on average and up to 0.5, 32 changes of volume by 0.6 Å³ and up to 3.8, with transition metals' the worst, and 18 bindings with a vacancy by 0.07 eV and up to 0.2, and all three heats at saturation were 0.3 to 0.7 eV too high; no compound was checked."}, "notes": ["One atom of Mn took the place of one of Mo or Se in a supercell of 80 atoms that repeats every 9.6 Å, and the atoms were relaxed in the fixed cell. Each of five unlike sites was calculated.", "An element's sites are numbered in the order in which the structure lists them."], "structure": {"cell": {"a": 9.559, "c": 12.192}, "sites": [["Mo", "6h", 0.1789, 0.5007, 0.25], ["Mo", "12i", 0.1646, 0.6467, 0.0615], ["Se", "4f", "1/3", "2/3", 0.6031], ["Se", "6h", 0.0099, 0.6414, 0.25], ["Se", "12i", 0.0389, 0.3368, 0.0783]], "relaxed_in": "r²SCAN", "starting_structure": "a measured one from the Crystallography Open Database"}, "values": {"replaces": "Mo", "site": ["Mo", "12i", 0.1646, 0.6467, 0.0615], "heat_of_solution_from_its_element_eV": -0.04, "chemical_potential_of_the_replaced_atom_for_that_heat_from_its_element_eV": 0.0, "heat_of_solution_at_saturation_eV": 0.72, "change_of_volume_Å3_per_solute_atom": 1.0, "solute_moment_μB": 3.3}, "ground_state": {"method": "r²SCAN", "program": "dft", "energy_above_hull_meV_per_atom": 52, "magnetic_order": "none"}, "notes_on_the_results": {"notes": ["Its heat of solution on Mo2 is −0.04 eV, counted from antiferromagnetic δ-Mn (space group Im-3m, lower in r²SCAN than its usual form), so dissolving it gives off heat. By these energies the host lies above a mixture of other phases, and so can't grow in equilibrium. The conditions that those would set stand in for its growth, with a chemical potential, counted from the element at 0 K, of 0.00 eV for Mo. The heat would be 0.15 eV on Mo1, 0.47 eV on Se1, 0.47 eV on Se2 and 0.96 eV on Se3. At saturation the heat on Mo2 is 0.72 eV, with chemical potentials, counted from the elements at 0 K, of −0.76 eV for Mn and 0.00 eV for Mo, in equilibrium with elemental Mo, solid MoSe₂ from the Materials Project and solid MnSe from the Materials Project. The higher the heat at saturation, the less dissolves. The host lies 52 meV per atom above its competing phases of other formulas, and is taken as level with them for the chemical potentials, which is a convention: setting them by the host and some of those phases could move a heat by many times that much.", "With the Mn on Mo2, relaxing moves the nearest atoms: 5 Se by between 0.21 Å inwards and 0.10 Å outwards; 4 Mo by 0.01 Å outwards on average. The Mn ends 0.35 Å off the site, and as nearest neighbours has 5 Se at 2.44 to 2.56 Å and 4 Mo at 2.91 to 2.98 Å. By the cell's stress and the host's bulk modulus, each atom of Mn would swell the crystal by 1.0 Å³, or 4% of a mean atom's volume. The Mn has a moment of 3.28 μB. A real solute's may fluctuate or be screened, which this calculation can't show, and its size and heat depend on it. The cell has a net moment of 3.17 μB, along the solute's.", "On Mo1 the Mn would change the volume by −3.6 Å³, has next to no moment, and has 4 Se at 2.42 to 2.46 Å and 6 Mo at 2.61 to 2.72 Å. On Se1 it would change the volume by −5.9 Å³, ends 1.33 Å off the site, has a moment of 4.48 μB, and has 4 Se at 2.73 to 2.89 Å and 1 Mo at 3.00 Å. On Se2 it would change the volume by +2.4 Å³, ends 2.77 Å off the site, has a moment of 4.19 μB, and has 4 Se at 2.58 to 2.70 Å and 1 Mo at 2.94 Å. On Se3 it would change the volume by +1.8 Å³, ends 2.37 Å off the site, has a moment of 3.95 μB, and has 3 Se at 2.44 to 2.49 Å and 2 Mo at 2.71 to 2.85 Å.", "No site between the atoms was calculated. Each cell was relaxed again after the Mn had been pushed 0.3 Å off its place, so that no symmetry could hold it. That lowered the cell's energy by 0.15 eV for the lone Mn on Se1, and the results above are for that form. A lower form may still have been missed. Zero-point motion and the entropy of vibrations are left out."]}, "run_times": {"this_property": ["Choice of a supercell: 2 s on 16 vCPUs (AMD EPYC).", "r²SCAN single point (40 atoms, 6×6×6 k-mesh): 4 s on one H100 GPU.", "r²SCAN single point, 11 runs: from 40 s (40 atoms, 6×6×6 k-mesh) to 13 min (80 atoms, 108 k-points, spin-polarised) on 16 vCPUs, summing to 47 min.", "r²SCAN single point, 3 runs (80 atoms, 108 k-points, spin-polarised): 7.6 to 15 min each on 32 vCPUs, summing to 36 min.", "r²SCAN relaxation in a fixed cell, 21 runs (80 atoms, 18 k-points): from 97 s (5 steps) to 25 min (spin-polarised, 20 steps) on 16 vCPUs, summing to 2.3 h.", "Together these used 69 vCPU-hours and 4 s of an H100.", "Its runs, timed or not, include those on the perfect crystal, but not any shared ones behind its elements' energies and its competing phases."]}}